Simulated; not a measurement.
{"material": "LaH₂ on GaN(000-1)", "family": "contacts to nitride semiconductors", "design": {"semiconductor": "GaN", "face": "(000-1)", "contact": "LaH2"}, "name": "LaH₂ on GaN(000-1)", "semiconductor": "GaN", "semiconductor_face": "(000-1)", "contact": "LaH2", "contact_structure": "relaxed from COD 1538926", "contact_space_group": "Fm-3m", "spin": "none, so any magnetic order is left out", "terminating_element": null, "segregated_element": null, "method": "Periodic cells of alternating semiconductor and contact, each with two interfaces and its own orientation of the contact, which takes the strain. The learned potential PET-MAD chose each cell's endings and arrangement. Our DFT code then relaxed all but the semiconductor's middle in r²SCAN (PAW, 480 eV). That build's own runs of the bulk crystals set its energies and levels against tables of the crystals' lattices, energies of formation and HSE06 band edges. Those tables and the comparison with measurements were made beforehand, with older builds of our DFT code. The potential searched cell 2 twice, on slabs with 6 and with 12 Å of the contact, and the first structure was kept unless the second was over 0.02 J/m² lower by that potential. A barrier joins r²SCAN's Fermi level to the bulk's HSE06 band edges through the electrostatic potential in that middle, with spin–orbit coupling in the valence edge. It is the named face's, and the interface energy is the mean of that face's and the opposite one's. The interface energy is against the bulk semiconductor and the strained contact, whose strain energy is the learned potential's, at the chemical potentials given, which are in the middle of any range that is left free, and against the pure element for any added atoms. That with no reservoir has each cell at the potentials that favour it least, of those that the two crystals allow. A relaxation has settled once its forces are under 0.12 eV/Å and the next step promises under 0.03 eV, or once they are under 0.35 eV/Å and two steps have gained under 0.03 eV.", "check_against_measurements": {"summary": "This method failed its comparison with measurements on such contacts. Against published electron barriers of 13 contacts on GaN and AlN, it was 1.16 eV off (root mean square), though studies of n-type and p-type layers differ by more than that among themselves. Within one study, the difference between two contacts was 1.00 eV off, which is worse than the 0.42 eV of predicting none. AlGaN₂, BN, most compounds and interface energies are unchecked. That comparison came before the search was made to favour stoichiometric faces, and a rerun of most of its cases was still worse than predicting none. The calculated gaps of GaN and AlN are 3.15 and 5.61 eV, against a measured 3.43 (Liu et al., MRS Proceedings) and 6.02 (Physical Review B 82, 075208, 2010). So these values are this method's, and aren't known to be a real contact's.", "properties": {}}, "notes": ["on this polar face the barrier is rough, as the potential's slope in the semiconductor's middle is followed in a straight line to the face", "every interface is clean and at 0 K; the search lets the outer 3 to 4 Å of each crystal mix, which for a reactive metal can take up most or all of the contact, as that may be only 11 Å thick", "the search is short and can miss the lowest arrangement, and the barriers have no image lowering or band bending", "the k-mesh is shifted to leave out the zone's centre, so states at a band's very edge aren't sampled; a negative barrier means that the Fermi level lies in the band, and its size is rough", "VASP supplied the band edges' small steps from the k-mesh to the true extrema, and the spin–orbit shift", "in choosing the cells, any more or less N than a stoichiometric face has was priced at whichever end of the semiconductor's range of chemical potentials favours it least", "the search could add or remove outer atoms, so the element that meets the contact needn't be the one that usually ends this face"], "caution": "Some of these results are doubtful; see the notes after them.", "electron_barrier_eV": 0.2, "hole_barrier_eV": 2.96, "hse06_band_gap_eV": 3.15, "interface_energy_J_per_m2": 0.46, "interface_energy_with_no_reservoir_J_per_m2": 1.23, "values_are": "means over the cells", "cells_without_a_result": 0, "barrier_standard_error_eV": 0.19, "barrier_standard_error_is": "from the 0.27 eV by which such a contact's cells usually scatter", "chemical_potentials_against_the_elements_eV": {"Ga": -0.65, "N": -0.65, "La": -1.11, "H": -0.56}, "cells": [{"contact_face": "(100)", "contact_strains_percent": [-2.5, -6.2], "area_angstrom2": 44.0, "formula": "H22Ga40La15N44", "electron_barrier_eV": 0.14, "hole_barrier_eV": 3.01, "interface_energy_J_per_m2": 0.33, "rough_electron_barrier_at_the_opposite_face_eV": null, "depth_of_the_deepest_atom_whose_bonding_differs_from_the_bulks_angstrom": 5.2, "k_mesh": [6, 4, 1], "largest_force_eV_per_angstrom": 0.078, "relaxation_settled": true, "thickest_mixed_layer_angstrom": 1.4, "contact_atoms": 37, "contact_atoms_over_3.6_angstrom_from_the_semiconductors": 15, "structure_from_the_learned_potential": {"lattice_angstrom": [[4.783, 2.761, 0.0], [-6.377, 5.523, 0.0], [0.23, 1.391, 35.666]], "species": ["La", "La", "La", "H", "H", "H", "H", "N", "N", "La", "N", "La", "La", "Ga", "Ga", "N", "N", "N", "N", "Ga", "N", "Ga", "Ga", "Ga", "Ga", "Ga", "Ga", "Ga", "N", "N", "N", "N", "N", "Ga", "Ga", "Ga", "Ga", "Ga", "N", "N", "N", "N", "N", "Ga", "Ga", "Ga", "Ga", "Ga", "N", "N", "N", "N", "N", "Ga", "Ga", "Ga", "Ga", "Ga", "N", "N", "N", "N", "N", "Ga", "Ga", "Ga", "Ga", "Ga", "N", "N", "N", "N", "N", "Ga", "Ga", "Ga", "Ga", "Ga", "N", "N", "N", "N", "N", "Ga", "Ga", "Ga", "Ga", "Ga", "N", "N", "N", "N", "N", "La", "La", "La", "N", "H", "H", "H", "H", "H", "La", "H", "La", "La", "H", "H", "H", "H", "H", "H", "La", "La", "La", "H", "H", "H", "H", "H", "H"], "cartesian_positions_angstrom": [[1.121, 3.268, -14.116], [-1.514, 7.892, -14.0], [-2.621, 4.135, -13.947], [-4.137, 6.508, -13.866], [0.043, 5.609, -13.847], [3.473, 4.674, -13.698], [-2.093, 6.031, -12.8], [1.01, 3.206, -11.855], [-2.788, 3.856, -11.604], [-4.0, 6.564, -11.333], [-1.34, 8.258, -11.755], [-0.2, 5.417, -11.298], [-1.134, 1.902, -11.123], [-2.809, 4.114, -9.467], [-1.33, 6.936, -8.548], [-2.893, 6.073, -9.241], [0.271, 6.038, -9.085], [-1.169, 3.156, -9.039], [0.215, 0.296, -7.609], [-4.224, 6.576, -7.711], [1.787, 3.069, -7.56], [0.116, 4.271, -7.92], [3.379, 4.366, -7.67], [-3.224, 5.575, -5.616], [-1.582, 2.747, -5.517], [-0.028, 5.454, -5.615], [0.031, -0.0, -5.53], [1.597, 2.82, -5.516], [-4.816, 6.489, -4.852], [-3.212, 3.696, -4.945], [-1.585, 6.439, -4.915], [3.211, 3.637, -4.836], [-0.0, 3.662, -4.822], [-4.783, 6.443, -2.917], [-3.188, 3.682, -2.917], [-1.594, 6.443, -2.917], [3.188, 3.682, -2.917], [0.0, 3.682, -2.917], [-3.188, 5.522, -2.277], [-1.594, 2.761, -2.277], [0.0, 5.522, -2.277], [0.0, 0.0, -2.277], [1.594, 2.761, -2.277], [-3.188, 5.522, -0.32], [-1.594, 2.761, -0.32], [0.0, 5.522, -0.32], [0.0, 0.0, -0.32], [1.594, 2.761, -0.32], [-4.783, 6.443, 0.32], [-3.188, 3.682, 0.32], [-1.594, 6.443, 0.32], [3.188, 3.682, 0.32], [0.0, 3.682, 0.32], [-4.783, 6.443, 2.277], [-3.188, 3.682, 2.277], [-1.594, 6.443, 2.277], [3.188, 3.682, 2.277], [0.0, 3.682, 2.277], [-3.188, 5.522, 2.917], [-1.594, 2.761, 2.917], [0.0, 5.522, 2.917], [0.0, 0.0, 2.917], [1.594, 2.761, 2.917], [-3.186, 5.53, 4.86], [-1.594, 2.764, 4.862], [-0.003, 5.528, 4.861], [0.004, 0.002, 4.86], [1.595, 2.76, 4.861], [-4.781, 6.441, 5.524], [-3.192, 3.69, 5.505], [-1.596, 6.45, 5.526], [3.191, 3.678, 5.507], [0.002, 3.685, 5.504], [-3.197, 3.703, 7.437], [0.001, 3.684, 7.437], [3.195, 3.67, 7.44], [-4.777, 6.436, 7.465], [-1.597, 6.46, 7.468], [-1.61, 2.759, 8.049], [0.001, 5.529, 8.093], [1.596, 2.756, 8.099], [0.004, 0.014, 8.152], [-3.178, 5.531, 8.147], [-1.655, 2.733, 9.949], [0.005, 5.482, 10.005], [1.56, 2.769, 10.015], [0.005, 0.068, 10.092], [-3.126, 5.548, 10.086], [-0.041, 3.653, 10.656], [3.161, 3.718, 10.781], [-3.184, 3.677, 10.796], [-1.554, 6.477, 10.833], [-4.741, 6.442, 10.87], [-4.72, 4.306, 12.564], [2.718, 2.305, 12.76], [-0.977, 3.266, 12.806], [0.902, 2.812, 14.116], [-0.526, 5.233, 14.099], [-2.961, 3.741, 14.151], [-1.538, 1.416, 14.189], [-1.805, 7.427, 14.259], [-4.166, 5.925, 14.262], [1.343, 4.607, 15.602], [-1.177, 3.315, 15.941], [0.321, 1.097, 15.635], [-2.325, 5.509, 15.743], [-0.439, 5.191, 17.189], [0.907, 2.829, 17.205], [-1.603, 1.354, 17.163], [-1.831, 7.399, 17.148], [-4.216, 6.044, 17.142], [-2.998, 3.758, 17.226], [-4.773, 4.218, 18.67], [-1.047, 3.281, 18.523], [2.708, 2.338, 18.67], [-2.858, 3.734, 20.023], [-1.537, 1.465, 20.057], [0.782, 2.837, 20.007], [-4.202, 6.036, 20.126], [-1.845, 7.381, 20.159], [-0.551, 5.097, 20.084]]}, "structure_relaxed_in_r2scan": {"lattice_angstrom": [[4.783, 2.761, 0.0], [-6.377, 5.523, 0.0], [0.321, 1.463, 35.716]], "species": ["La", "La", "La", "H", "H", "H", "H", "N", "N", "La", "N", "La", "La", "Ga", "Ga", "N", "N", "N", "N", "Ga", "N", "Ga", "Ga", "Ga", "Ga", "Ga", "Ga", "Ga", "N", "N", "N", "N", "N", "Ga", "Ga", "Ga", "Ga", "Ga", "N", "N", "N", "N", "N", "Ga", "Ga", "Ga", "Ga", "Ga", "N", "N", "N", "N", "N", "Ga", "Ga", "Ga", "Ga", "Ga", "N", "N", "N", "N", "N", "Ga", "Ga", "Ga", "Ga", "Ga", "N", "N", "N", "N", "N", "Ga", "Ga", "Ga", "Ga", "Ga", "N", "N", "N", "N", "N", "Ga", "Ga", "Ga", "Ga", "Ga", "N", "N", "N", "N", "N", "La", "La", "La", "N", "H", "H", "H", "H", "H", "La", "H", "La", "La", "H", "H", "H", "H", "H", "H", "La", "La", "La", "H", "H", "H", "H", "H", "H"], "cartesian_positions_angstrom": [[1.036, 3.185, -14.106], [-1.6, 7.799, -14.035], [-2.698, 4.108, -13.908], [-4.13, 6.442, -13.882], [-0.081, 5.516, -13.814], [3.468, 4.694, -13.697], [-2.134, 5.993, -12.762], [1.239, 3.306, -11.873], [-2.818, 3.839, -11.602], [-4.06, 6.489, -11.294], [-1.381, 8.329, -11.866], [-0.29, 5.253, -11.221], [-1.368, 1.741, -11.111], [-2.828, 4.074, -9.468], [-1.325, 6.819, -8.406], [-2.875, 6.035, -9.248], [0.271, 5.986, -9.1], [-1.148, 3.129, -9.124], [0.232, 0.261, -7.597], [-4.224, 6.549, -7.699], [1.789, 3.054, -7.572], [0.106, 4.21, -7.915], [3.392, 4.348, -7.667], [-3.213, 5.577, -5.604], [-1.573, 2.763, -5.539], [-0.027, 5.466, -5.61], [0.037, 0.014, -5.509], [1.609, 2.825, -5.504], [-4.808, 6.497, -4.838], [-3.203, 3.698, -4.933], [-1.581, 6.451, -4.898], [3.214, 3.653, -4.83], [0.009, 3.673, -4.819], [-4.783, 6.443, -2.917], [-3.188, 3.682, -2.917], [-1.594, 6.443, -2.917], [3.188, 3.682, -2.917], [0.0, 3.682, -2.917], [-3.188, 5.522, -2.277], [-1.594, 2.761, -2.277], [0.0, 5.522, -2.277], [0.0, 0.0, -2.277], [1.594, 2.761, -2.277], [-3.188, 5.522, -0.32], [-1.594, 2.761, -0.32], [0.0, 5.522, -0.32], [0.0, 0.0, -0.32], [1.594, 2.761, -0.32], [-4.783, 6.443, 0.32], [-3.188, 3.682, 0.32], [-1.594, 6.443, 0.32], [3.188, 3.682, 0.32], [0.0, 3.682, 0.32], [-4.783, 6.443, 2.277], [-3.188, 3.682, 2.277], [-1.594, 6.443, 2.277], [3.188, 3.682, 2.277], [0.0, 3.682, 2.277], [-3.188, 5.522, 2.917], [-1.594, 2.761, 2.917], [0.0, 5.522, 2.917], [0.0, 0.0, 2.917], [1.594, 2.761, 2.917], [-3.19, 5.526, 4.857], [-1.597, 2.76, 4.859], [-0.005, 5.524, 4.859], [0.001, -0.002, 4.858], [1.593, 2.757, 4.858], [-4.784, 6.439, 5.52], [-3.194, 3.687, 5.505], [-1.599, 6.445, 5.522], [3.188, 3.676, 5.507], [-0.0, 3.681, 5.506], [-3.201, 3.697, 7.441], [-0.004, 3.679, 7.443], [3.19, 3.668, 7.444], [-4.78, 6.432, 7.463], [-1.602, 6.452, 7.467], [-1.613, 2.756, 8.052], [-0.004, 5.525, 8.088], [1.593, 2.751, 8.093], [0.002, 0.007, 8.134], [-3.185, 5.525, 8.14], [-1.66, 2.731, 9.965], [-0.004, 5.485, 10.017], [1.557, 2.761, 10.024], [-0.0, 0.046, 10.092], [-3.141, 5.536, 10.098], [-0.044, 3.652, 10.645], [3.161, 3.705, 10.753], [-3.197, 3.668, 10.776], [-1.564, 6.467, 10.813], [-4.756, 6.435, 10.85], [-4.724, 4.318, 12.619], [2.714, 2.316, 12.796], [-0.968, 3.265, 12.839], [0.882, 2.813, 14.034], [-0.533, 5.259, 14.089], [-2.979, 3.736, 14.152], [-1.53, 1.402, 14.2], [-1.776, 7.443, 14.234], [-4.142, 5.943, 14.242], [1.357, 4.59, 15.663], [-1.129, 3.305, 15.964], [0.344, 1.087, 15.705], [-2.32, 5.536, 15.751], [-0.449, 5.18, 17.237], [0.913, 2.833, 17.256], [-1.592, 1.366, 17.238], [-1.825, 7.404, 17.181], [-4.187, 6.047, 17.2], [-2.977, 3.762, 17.238], [-4.758, 4.213, 18.67], [-1.048, 3.289, 18.566], [2.718, 2.332, 18.68], [-2.856, 3.732, 20.104], [-1.552, 1.483, 20.114], [0.792, 2.824, 20.052], [-4.179, 6.023, 20.17], [-1.834, 7.355, 20.164], [-0.551, 5.115, 20.133]]}}, {"contact_face": "(111)", "contact_strains_percent": [5.3, 5.3], "area_angstrom2": 61.6, "formula": "H32Ga56La16N59", "electron_barrier_eV": 0.25, "hole_barrier_eV": 2.91, "interface_energy_J_per_m2": 0.59, "rough_electron_barrier_at_the_opposite_face_eV": null, "depth_of_the_deepest_atom_whose_bonding_differs_from_the_bulks_angstrom": 5.2, "k_mesh": [4, 4, 1], "largest_force_eV_per_angstrom": 0.089, "relaxation_settled": true, "thickest_mixed_layer_angstrom": 2.2, "contact_atoms": 48, "contact_atoms_over_3.6_angstrom_from_the_semiconductors": 21, "structure_from_the_learned_potential": {"lattice_angstrom": [[6.377, 5.523, 0.0], [-7.971, 2.761, 0.0], [2.202, -1.345, 33.454]], "species": ["H", "H", "H", "H", "H", "H", "H", "H", "N", "H", "H", "La", "La", "La", "La", "N", "H", "N", "H", "N", "Ga", "N", "N", "Ga", "Ga", "N", "Ga", "Ga", "Ga", "N", "N", "N", "Ga", "Ga", "Ga", "Ga", "Ga", "Ga", "Ga", "Ga", "N", "N", "N", "N", "N", "N", "N", "Ga", "Ga", "Ga", "Ga", "Ga", "Ga", "Ga", "N", "N", "N", "N", "N", "N", "N", "Ga", "Ga", "Ga", "Ga", "Ga", "Ga", "Ga", "N", "N", "N", "N", "N", "N", "N", "Ga", "Ga", "Ga", "Ga", "Ga", "Ga", "Ga", "N", "N", "N", "N", "N", "N", "N", "Ga", "Ga", "Ga", "Ga", "Ga", "Ga", "Ga", "N", "N", "N", "N", "N", "N", "N", "Ga", "Ga", "Ga", "Ga", "Ga", "Ga", "Ga", "N", "N", "N", "N", "N", "N", "N", "Ga", "Ga", "Ga", "Ga", "Ga", "Ga", "Ga", "N", "N", "N", "N", "N", "N", "N", "La", "La", "La", "La", "H", "H", "H", "H", "H", "H", "H", "H", "H", "H", "H", "H", "La", "La", "La", "La", "H", "H", "H", "H", "H", "H", "H", "H", "La", "La", "La", "La"], "cartesian_positions_angstrom": [[-2.776, 5.124, -15.817], [-6.302, 1.881, -15.123], [0.924, 3.257, -13.731], [-2.245, 0.546, -13.703], [-2.994, 4.407, -13.473], [1.101, 6.237, -13.139], [-5.698, 3.301, -13.049], [-0.939, 5.366, -12.095], [3.491, 3.635, -11.97], [-0.025, 0.83, -11.943], [-3.714, 2.332, -11.974], [1.007, 3.49, -11.164], [-6.07, 1.788, -11.138], [-3.181, 4.598, -10.985], [3.863, 5.773, -11.206], [1.638, 5.596, -10.375], [-1.616, 2.62, -9.975], [-1.252, 3.581, -10.144], [-1.864, 6.526, -9.835], [-4.932, 2.723, -9.122], [1.535, 6.187, -8.512], [1.348, 2.689, -8.908], [-3.375, 5.416, -7.588], [-0.396, 3.615, -8.352], [-1.754, 6.392, -8.116], [3.012, 5.4, -7.504], [2.743, 3.429, -7.673], [-6.402, 3.663, -8.159], [-3.651, 3.402, -7.669], [-0.009, -0.031, -7.506], [-0.104, 5.444, -7.636], [-1.803, 2.643, -7.425], [-1.71, 0.81, -8.209], [-4.796, 2.802, -5.552], [-3.189, 5.517, -5.505], [-1.593, 2.741, -5.491], [0.007, 5.5, -5.605], [0.002, -0.001, -5.512], [1.639, 2.743, -5.519], [3.148, 5.546, -5.518], [-6.397, 3.677, -4.845], [3.226, 3.708, -4.844], [-3.165, 3.699, -4.837], [-1.581, 6.426, -4.931], [-1.606, 0.899, -4.885], [0.019, 3.671, -4.914], [1.556, 6.46, -4.905], [-6.377, 3.682, -2.917], [3.188, 3.682, -2.917], [-3.188, 3.682, -2.917], [-1.594, 6.443, -2.917], [-1.594, 0.92, -2.917], [-0.0, 3.682, -2.917], [1.594, 6.443, -2.917], [-4.783, 2.761, -2.277], [-3.188, 5.522, -2.277], [-1.594, 2.761, -2.277], [-0.0, 5.522, -2.277], [0.0, 0.0, -2.277], [1.594, 2.761, -2.277], [3.188, 5.522, -2.277], [-4.783, 2.761, -0.32], [-3.188, 5.522, -0.32], [-1.594, 2.761, -0.32], [-0.0, 5.522, -0.32], [0.0, 0.0, -0.32], [1.594, 2.761, -0.32], [3.188, 5.522, -0.32], [-6.377, 3.682, 0.32], [3.188, 3.682, 0.32], [-3.188, 3.682, 0.32], [-1.594, 6.443, 0.32], [-1.594, 0.92, 0.32], [-0.0, 3.682, 0.32], [1.594, 6.443, 0.32], [-6.377, 3.682, 2.277], [3.188, 3.682, 2.277], [-3.188, 3.682, 2.277], [-1.594, 6.443, 2.277], [-1.594, 0.92, 2.277], [-0.0, 3.682, 2.277], [1.594, 6.443, 2.277], [-4.783, 2.761, 2.917], [-3.188, 5.522, 2.917], [-1.594, 2.761, 2.917], [-0.0, 5.522, 2.917], [0.0, 0.0, 2.917], [1.594, 2.761, 2.917], [3.188, 5.522, 2.917], [-4.78, 2.763, 4.862], [-3.187, 5.528, 4.862], [-1.593, 2.773, 4.862], [0.001, 5.526, 4.868], [0.008, -0.002, 4.862], [1.593, 2.763, 4.862], [3.182, 5.522, 4.862], [-6.371, 3.685, 5.515], [3.186, 3.679, 5.515], [-3.192, 3.689, 5.514], [-1.595, 6.444, 5.521], [-1.594, 0.922, 5.477], [0.003, 3.684, 5.52], [1.593, 6.448, 5.52], [-1.594, 0.924, 7.396], [-3.207, 3.699, 7.455], [3.187, 3.663, 7.456], [-6.357, 3.694, 7.456], [1.584, 6.449, 7.467], [0.007, 3.694, 7.467], [-1.59, 6.438, 7.469], [-1.613, 2.754, 8.058], [-0.001, 0.025, 8.064], [3.207, 5.516, 8.061], [-0.0, 5.527, 8.132], [-4.778, 2.764, 8.142], [1.591, 2.761, 8.14], [-3.19, 5.531, 8.142], [-1.661, 2.736, 9.95], [0.006, 0.081, 9.96], [3.25, 5.486, 9.954], [1.544, 2.776, 10.088], [0.001, 5.528, 10.096], [-4.763, 2.719, 10.09], [-3.154, 5.569, 10.091], [1.645, 6.395, 10.714], [-1.572, 6.52, 10.714], [-0.072, 3.669, 10.709], [-1.595, 0.927, 10.843], [-6.353, 3.656, 10.846], [3.15, 3.683, 10.842], [-3.171, 3.721, 10.842], [-4.782, 4.606, 12.612], [-1.16, 3.17, 12.751], [-1.427, 7.691, 12.767], [2.612, 5.683, 12.756], [-3.427, 2.475, 13.421], [4.367, 4.059, 13.396], [-0.011, 5.5, 13.564], [0.684, 1.717, 13.433], [-1.586, 0.874, 14.001], [-2.665, 4.515, 14.157], [-5.891, 2.815, 14.202], [2.227, 3.716, 14.141], [-0.758, 3.234, 15.189], [2.318, 6.027, 15.225], [-1.588, 7.3, 15.276], [-4.787, 4.62, 15.315], [0.854, 1.392, 15.789], [-3.246, 2.843, 15.762], [3.975, 4.101, 15.743], [-0.037, 5.447, 16.011], [-2.468, 5.106, 16.597], [1.692, 3.669, 16.595], [-5.607, 2.343, 16.688], [-1.613, 0.918, 16.642], [0.849, 1.402, 18.281], [-3.227, 2.878, 18.218], [4.001, 4.092, 18.187], [-0.038, 5.74, 18.495], [-1.818, 0.916, 19.084], [-5.519, 2.36, 19.126], [1.535, 3.801, 19.026], [-2.284, 4.998, 19.198]]}, "structure_relaxed_in_r2scan": {"lattice_angstrom": [[6.377, 5.523, 0.0], [-7.971, 2.761, 0.0], [2.281, -1.335, 33.521]], "species": ["H", "H", "H", "H", "H", "H", "H", "H", "N", "H", "H", "La", "La", "La", "La", "N", "H", "N", "H", "N", "Ga", "N", "N", "Ga", "Ga", "N", "Ga", "Ga", "Ga", "N", "N", "N", "Ga", "Ga", "Ga", "Ga", "Ga", "Ga", "Ga", "Ga", "N", "N", "N", "N", "N", "N", "N", "Ga", "Ga", "Ga", "Ga", "Ga", "Ga", "Ga", "N", "N", "N", "N", "N", "N", "N", "Ga", "Ga", "Ga", "Ga", "Ga", "Ga", "Ga", "N", "N", "N", "N", "N", "N", "N", "Ga", "Ga", "Ga", "Ga", "Ga", "Ga", "Ga", "N", "N", "N", "N", "N", "N", "N", "Ga", "Ga", "Ga", "Ga", "Ga", "Ga", "Ga", "N", "N", "N", "N", "N", "N", "N", "Ga", "Ga", "Ga", "Ga", "Ga", "Ga", "Ga", "N", "N", "N", "N", "N", "N", "N", "Ga", "Ga", "Ga", "Ga", "Ga", "Ga", "Ga", "N", "N", "N", "N", "N", "N", "N", "La", "La", "La", "La", "H", "H", "H", "H", "H", "H", "H", "H", "H", "H", "H", "H", "La", "La", "La", "La", "H", "H", "H", "H", "H", "H", "H", "H", "La", "La", "La", "La"], "cartesian_positions_angstrom": [[-2.998, 4.841, -16.117], [-6.322, 1.856, -15.014], [0.818, 3.251, -13.735], [-2.292, 0.555, -13.752], [-3.031, 4.419, -13.557], [1.137, 6.151, -13.158], [-5.685, 3.467, -13.049], [-1.112, 5.516, -12.203], [3.443, 3.659, -11.996], [-0.077, 0.866, -12.009], [-3.745, 2.366, -12.021], [0.958, 3.506, -11.163], [-6.104, 1.817, -11.151], [-3.24, 4.619, -11.036], [3.785, 5.829, -11.261], [1.57, 5.625, -10.385], [-1.682, 2.702, -9.981], [-1.306, 3.661, -10.126], [-1.863, 6.524, -9.812], [-4.95, 2.752, -9.139], [1.521, 6.193, -8.516], [1.324, 2.693, -8.934], [-3.394, 5.417, -7.562], [-0.414, 3.635, -8.356], [-1.773, 6.391, -8.112], [3.013, 5.401, -7.516], [2.717, 3.442, -7.681], [-6.449, 3.676, -8.213], [-3.654, 3.397, -7.682], [-0.01, -0.035, -7.493], [-0.118, 5.456, -7.625], [-1.807, 2.653, -7.428], [-1.7, 0.822, -8.279], [-4.789, 2.79, -5.559], [-3.204, 5.514, -5.501], [-1.598, 2.741, -5.498], [-0.001, 5.498, -5.601], [0.001, 0.001, -5.517], [1.637, 2.758, -5.545], [3.145, 5.538, -5.536], [-6.392, 3.68, -4.843], [3.228, 3.714, -4.817], [-3.166, 3.696, -4.82], [-1.588, 6.428, -4.913], [-1.61, 0.9, -4.877], [0.009, 3.674, -4.89], [1.557, 6.451, -4.889], [-6.377, 3.682, -2.917], [3.188, 3.682, -2.917], [-3.188, 3.682, -2.917], [-1.594, 6.443, -2.917], [-1.594, 0.92, -2.917], [0.0, 3.682, -2.917], [1.594, 6.443, -2.917], [-4.783, 2.761, -2.277], [-3.188, 5.522, -2.277], [-1.594, 2.761, -2.277], [0.0, 5.522, -2.277], [0.0, 0.0, -2.277], [1.594, 2.761, -2.277], [3.188, 5.522, -2.277], [-4.783, 2.761, -0.32], [-3.188, 5.522, -0.32], [-1.594, 2.761, -0.32], [0.0, 5.522, -0.32], [0.0, 0.0, -0.32], [1.594, 2.761, -0.32], [3.188, 5.522, -0.32], [-6.377, 3.682, 0.32], [3.188, 3.682, 0.32], [-3.188, 3.682, 0.32], [-1.594, 6.443, 0.32], [-1.594, 0.92, 0.32], [0.0, 3.682, 0.32], [1.594, 6.443, 0.32], [-6.377, 3.682, 2.277], [3.188, 3.682, 2.277], [-3.188, 3.682, 2.277], [-1.594, 6.443, 2.277], [-1.594, 0.92, 2.277], [0.0, 3.682, 2.277], [1.594, 6.443, 2.277], [-4.783, 2.761, 2.917], [-3.188, 5.522, 2.917], [-1.594, 2.761, 2.917], [0.0, 5.522, 2.917], [0.0, 0.0, 2.917], [1.594, 2.761, 2.917], [3.188, 5.522, 2.917], [-4.782, 2.76, 4.862], [-3.188, 5.525, 4.863], [-1.594, 2.769, 4.862], [-0.001, 5.523, 4.868], [0.006, -0.004, 4.862], [1.592, 2.759, 4.863], [3.181, 5.519, 4.862], [-6.373, 3.681, 5.515], [3.186, 3.677, 5.514], [-3.193, 3.686, 5.513], [-1.596, 6.442, 5.522], [-1.595, 0.92, 5.482], [0.002, 3.682, 5.52], [1.593, 6.445, 5.521], [-1.595, 0.919, 7.407], [-3.21, 3.695, 7.457], [3.185, 3.66, 7.459], [-6.36, 3.69, 7.461], [1.583, 6.444, 7.472], [0.006, 3.691, 7.471], [-1.591, 6.434, 7.475], [-1.613, 2.753, 8.051], [-0.001, 0.019, 8.065], [3.203, 5.512, 8.062], [-0.0, 5.523, 8.126], [-4.78, 2.76, 8.133], [1.59, 2.757, 8.13], [-3.192, 5.527, 8.132], [-1.665, 2.735, 9.956], [0.004, 0.073, 9.977], [3.245, 5.48, 9.972], [1.552, 2.766, 10.097], [-0.003, 5.522, 10.112], [-4.769, 2.719, 10.1], [-3.162, 5.556, 10.1], [1.642, 6.393, 10.712], [-1.581, 6.511, 10.707], [-0.068, 3.659, 10.694], [-1.599, 0.927, 10.8], [-6.358, 3.655, 10.82], [3.154, 3.676, 10.817], [-3.178, 3.71, 10.812], [-4.781, 4.599, 12.682], [-1.127, 3.136, 12.77], [-1.441, 7.646, 12.804], [2.59, 5.7, 12.797], [-3.399, 2.485, 13.438], [4.339, 4.03, 13.414], [-0.021, 5.49, 13.473], [0.727, 1.666, 13.47], [-1.581, 0.842, 13.935], [-2.6, 4.516, 14.06], [-5.861, 2.649, 14.151], [2.156, 3.727, 14.041], [-0.732, 3.233, 15.122], [2.341, 6.025, 15.266], [-1.605, 7.311, 15.277], [-4.787, 4.604, 15.232], [0.838, 1.366, 15.917], [-3.178, 2.894, 15.855], [3.965, 4.108, 15.844], [-0.08, 5.486, 15.995], [-2.449, 5.134, 16.576], [1.654, 3.736, 16.597], [-5.598, 2.298, 16.667], [-1.63, 0.914, 16.624], [0.806, 1.397, 18.366], [-3.221, 2.847, 18.232], [3.998, 4.116, 18.232], [-0.034, 5.654, 18.454], [-1.749, 0.927, 19.101], [-5.521, 2.408, 19.09], [1.607, 3.743, 19.019], [-2.358, 5.014, 19.245]]}}], "notes_on_the_results": {"why_null": "Values of rough_electron_barrier_at_the_opposite_face_eV that aren't known to be sound are left out.", "notes": ["in cell 1 the two interfaces together hold much more N than the semiconductor's formula gives, as the search could add and remove atoms; a real contact with less N to draw on could have another barrier", "in cell 2 part of the thin contact has sheared or left its crystal's sites, and the interface energy includes what that gained", "at electron barriers under 0.29 eV the Fermi level is inside r²SCAN's own conduction band, whose electrons may hold the barrier up", "in 1 of its 2 cells the two crystals have mixed, so the interface isn't abrupt: the barrier there is that of the mixed layer found, and not of the contact's own crystal and face, and the interface energy includes the heat of that reaction, as far as this thin cell and short search let it go", "the search could add or remove atoms at the chemical potentials given, as if from a reservoir, and the interface energy includes what that gained; had the two crystals been their only source, with pure elements left over, the same cells would give 1.23 J/m², or less if those elements reacted in turn"]}, "run_times": ["structure search with the learned potential PET-MAD, 2 runs (121 to 160 atoms): 645 to 743 s each on 16 vCPUs (AMD EPYC, Intel Xeon).", "r²SCAN relaxation in our DFT code (121 atoms): 283 s on 16 vCPUs (Intel Xeon).", "r²SCAN single point in our DFT code (121 atoms): 482 s on 16 vCPUs (Intel Xeon).", "structure search with the learned potential PET-MAD (163 atoms): 807 s on 16 vCPUs (Intel Xeon).", "r²SCAN relaxation of a contact's cell in our DFT code (163 atoms): 177 s on 16 vCPUs (AMD EPYC).", "r²SCAN single point of a contact's cell in our DFT code (163 atoms): 178 s on 16 vCPUs (AMD EPYC).", "r²SCAN single point of the bulk semiconductor in our DFT code (4 atoms): 3 s on 16 vCPUs (AMD EPYC).", "r²SCAN single points of the bulk references in our DFT code, 4 runs (1 to 4 atoms): 3 to 14 s each on 8 vCPUs (AMD EPYC, Intel Xeon).", "r²SCAN single points of the bulk references in our DFT code, 2 runs (2 to 4 atoms): 5 to 7 s each on 16 vCPUs (AMD EPYC)."]}